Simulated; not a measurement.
{"formula": "InNbO4", "space_group": "P2/c", "property": "spin–orbit splittings at the band edges", "method": {"name": "r²SCAN with spin–orbit coupling", "program": "dft", "known_error": "In our tests on 11 semiconductors with no atom heavier than tellurium, r²SCAN's split-off energies were typically 5% under the measured ones (in Carrier and Wei, arXiv:cond-mat/0403409), while its gaps are usually too narrow, and its spin splittings have had only one test against measurement (Sakano et al., arXiv:1205.3005)."}, "notes": ["The bands, and so the gap, were made self-consistent with spin–orbit coupling, with no atom moved.", "The crystal has an inversion, which with time reversal keeps every level twofold, so no band's spins are split.", "Coordinates of k are in the reciprocal axes of the conventional cell.", "The remaining notes are on the crystal's structure and ground state.", "In a wide-gap oxide of Ti, V, Nb, Ta, Mo or W, the gap in r²SCAN is typically 0 to 15% below the measured edge of absorption, by our tests."], "structure": {"cell": {"a": 4.859, "b": 5.797, "c": 5.153, "beta": 91.02}, "sites": [["In", "2e", 0, 0.1812, 0.25], ["Nb", "2f", 0.5, 0.6783, 0.25], ["O", "4g", 0.2404, 0.1188, 0.5985], ["O", "4g", 0.2851, 0.3974, 0.0615]], "relaxed_in": "r²SCAN", "starting_structure": "a measured one from the Crystallography Open Database"}, "values": {"r²SCAN_gap_without_the_coupling_eV": 3.77, "r²SCAN_gap_with_the_coupling_eV": 3.77, "valence_top_at": "near k = (0.31, 0, −0.26)", "conduction_bottom_at": "near k = (0.16, 0, 0.48)", "valence_spin_splitting_meV": 0, "valence_spin_splitting_coefficient_α_eV_Å": 0, "conduction_spin_splitting_meV": 0, "conduction_spin_splitting_coefficient_α_eV_Å": 0}, "ground_state": {"method": "r²SCAN", "program": "dft", "energy_above_hull_meV_per_atom": 0, "magnetic_order": "none"}, "notes_on_the_results": {"notes": ["Without the coupling, neither edge is a threefold level that lies clear of the other bands, so no split-off energy is given."]}, "run_times": {"this_property": ["r²SCAN+SOC single point with band energies (12 atoms, 72 k-points, with a search for the band edges): 3.0 min on 16 vCPUs (Intel Xeon)."]}}